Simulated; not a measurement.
{"formula": "Rh4IrZn", "space_group": "Pmmm", "property": "orbital make-up of the electronic states", "method": {"name": "r²SCAN, with Löwdin's projections of the states", "program": "our DFT code", "known_error": "In our tests on 61 crystals, our DFT code and VASP agreed within 0.05 eV on a centre and 1 point on a share nine times in ten, but another choice of orbitals often changes a share by 10 to 60% of itself, and typically moves a centre by 0.1 eV, or by 0.3 for an early metal's d and 0.7 for a metal's p."}, "notes": ["Our DFT code projects the states on free atoms' orbitals, made orthogonal by Löwdin's method, and our own script averages over energy, so counts and shares are approximate.", "A shell's centre is the mean energy of the middle 80% of its filled states, over all its element's atoms, and its marks are the means around their 10% and 90% points. Its count includes its share of the bonds, so a formally empty shell has one too.", "In our tests against measurement (in arXiv:1505.05245 and arXiv:2007.11150), r²SCAN put the d states of Zn and Cd 1.6 to 3.2 eV too high.", "Energies are from the Fermi level, and states are counted down to −12 eV, or −17 for Zn 3d. A shell may have gaps between its marks, so its centre is a mean and needn't be a level. Weight in a distant band can pull a mark far out, and the centre too.", "Densities of states are of both spins, and are converged to about 5%, except beside narrow peaks and in dips. Those at the Fermi level are averaged over about 0.1 eV, so beside a steep edge they take in its tail.", "The rest of the states lies in shells that aren't named, such as most elements' outer s, or in no orbital, as between the atoms. Most metals' empty p shells aren't projected on, so their neighbours' counts and shares take in part of that weight.", "These states are calculated without spin–orbit coupling, which would split Ir 5d."], "structure": {"cell": {"a": 2.702, "b": 3.794, "c": 8.044}, "sites": [["Rh", "2q", 0, 0, 0.3368], ["Rh", "2t", 0.5, 0.5, 0.1676], ["Ir", "1a", 0, 0, 0], ["Zn", "1h", 0.5, 0.5, 0.5]], "relaxed_in": "r²SCAN", "starting_structure": "a calculated one from the Alexandria database"}, "values": {"filled_shells": {"Rh 4d": {"electrons_per_atom": 8.3, "centre_eV": -2.92, "lower_mark_eV": -5.6, "upper_mark_eV": -0.6}, "Ir 5d": {"electrons_per_atom": 7.8, "centre_eV": -3.61, "lower_mark_eV": -6.0, "upper_mark_eV": -0.8}, "Zn 3d": {"electrons_per_atom": 10.0, "centre_eV": -7.25, "lower_mark_eV": -7.6, "upper_mark_eV": -6.3}}, "states_at_the_fermi_level_per_eV_per_atom": 1.21, "mean_states_per_eV_per_atom_in_ranges_from_the_fermi_level": {"−1.5 to 0 eV": 1.18, "−0.3 to 0 eV": 1.23, "0 to 0.3 eV": 1.12, "0 to 1.5 eV": 0.84}, "shares_at_the_fermi_level_percent": {"Rh 4d": 81, "Ir 5d": 13, "the rest": 6}, "states_at_the_fermi_level_per_eV_per_atom_of_its_element": {"Rh 4d": 1.47, "Ir 5d": 0.92, "Zn 3d": 0.028}}, "ground_state": {"method": "r²SCAN", "program": "our DFT code", "energy_above_hull_meV_per_atom": 65, "magnetic_order": "none"}, "notes_on_the_results": {"notes": ["Within 1.5 eV of the Fermi level the density of states, per eV and atom and averaged over about 0.1 eV, is highest (1.34) at −1.00 eV. Within 1.5 eV of the Fermi level it is lowest (0.35) at the upper end of that range."]}, "run_times": {"this_property": ["Our DFT code, r²SCAN single point with density of states (6 atoms, 585 k-points, 3,264-point k-mesh for the density of states): 13 s on 16 vCPUs (AMD EPYC)."]}}